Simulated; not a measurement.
{"material": "amorphous SiO₂/largely crystalline HfO₂ with an oxide layer of 75% Dy and 25% Sm", "family": "dipole layers between amorphous silica and largely crystalline hafnia", "design": {"dopant": "Dy", "codopant": "Sm", "share": 25}, "added_cations_1e14_per_cm2": {"Dy": 5.44, "Sm": 1.81}, "method": "Learned potentials made this structure. NEP89 quenched the two films, and PET-MAD relaxed them, and then, with every mass set to 25 u, melted the middle of the stack at 5000 K, held it at 3200 K for 4.5 ps, cooled it to 1400 K in 9 ps and then to 100 K, and relaxed it. r²SCAN in our DFT code at 500 eV (PAW, Γ point, dipole correction) then relaxed it for up to 12 steps, towards 0.12 eV/Å. Atoms tagged 0 stayed where the potentials put them, and those tagged 2 moved as one body. The undoped stacks' and crystalline oxides' values were calculated beforehand in our DFT code, with the same PAW files. A threshold shift is the vacuum step of a blank, which is the same stack with a layer of HfO₂, less this stack's. The learned potential is poor for open 4f shells, so it melted Y in place of Dy, and only the DFT relaxation tells the two apart. There Dy is trivalent, with its 4f electrons held in the core, so their levels are left out of the gap. The learned potential is poor for open 4f shells, so it melted Y in place of Sm, and only the DFT relaxation tells the two apart. There Sm is trivalent, with its 4f electrons held in the core, so their levels are left out of the gap.", "check_against_measurements": "This method missed its check: for six elements, differences between mean shifts were 0.32 V off, where 0.25 was allowed and predicting no change gives 0.44. That supports a large change's direction, and not its size. The other quantities are unchecked. Measured with Dy alone, in other stacks: about −0.25 V from a 1 nm cap, of which an unknown share reached the interface (Van Elshocht et al., Journal of Vacuum Science and Technology B 27, 209, 2009). No measured shift was compared for Sm.", "limits": "There is no silicon channel, gate metal or fixed charge, and the layer was put at the interface by hand. The potentials have no explicit long-range electrostatics. PET-MAD's energies favour large dipoles more than r²SCAN's do, so it probably exaggerates differences between layers. The slab's free faces can set its gap. The melt's height is fixed by an assumed volume for each oxide, which the added thickness mostly repeats.", "note": "This is one small glass. Its step scatters from glass to glass by 0.6 to 1.2 V, depending on the layer, so only the mean of many is a prediction. A state's shares are as our DFT code divides it among the atoms, and another division would give other shares.", "caution": "Some of these results are doubtful; see the notes after them.", "zero_of_the_shifts": "The blank only adds HfO₂ to HfO₂, which should shift nothing, yet its vacuum step lies 0.26 ± 0.05 V from that of the stack with no layer, for an unknown cause. So the zero of these shifts is unsure by about that much, and those from the blank were mostly more negative than the measured ones.", "threshold_shift_of_all_cells_V": {"mean": -0.396, "standard_error": 0.062, "cells": 128, "mean_from_the_stack_with_no_layer": -0.131}, "r2SCAN": {"vacuum_step_hafnia_less_silica_eV": -2.096, "slab_gap_eV": 4.091, "highest_filled_state_shares": {"O": 0.94, "Si": 0.03, "Hf": 0.0, "Dy": 0.01, "Sm": 0.01}, "lowest_empty_state_shares": {"O": 0.39, "Si": 0.0, "Hf": 0.6, "Dy": 0.0, "Sm": 0.0}, "threshold_shift_V": 0.394, "largest_force_left_eV_per_angstrom": 0.039, "dopants": {"Dy": {"effective_coordination_number": 5.43, "oxygen_bond_angstrom": 2.264, "share_of_its_oxygens_on_Si": 0.56, "share_of_its_oxygens_on_Hf": 0.63}, "Sm": {"effective_coordination_number": 5.32, "oxygen_bond_angstrom": 2.315, "share_of_its_oxygens_on_Si": 0.6, "share_of_its_oxygens_on_Hf": 0.4}}, "Si_O_Si_bridges": 39, "oxygens_on_one_Si": 18, "O_O_bonds": 0}, "structure_from_the_learned_potentials": {"cell_angstrom": [10.5, 10.5, 29.0], "elements": "O O O O O Si Si Si Si O Si Si O O O O O O O O Si Si O O Si Si O O O O Si O O Si Si O O Si O O Si Si Si Si O Si O O O O O O Si Si O O O Si O O O O O Si O O O O O Si O O Hf O Hf Hf Hf Hf O O O O O O O O O O O Hf O O O O O O O O O O O O O O Hf Hf Hf O O O O O Hf Hf Hf O O O O O Hf Hf Hf Hf Hf Hf O Hf O Hf Hf O O O O O Hf Hf O O Hf O O O O Dy O Dy O O O Dy Dy Sm O O Sm O Dy O O Dy O O", "tags": "01101001111001001110010101100011110000111111101110000111000000000011100122111121112121122122212112121221121221212121121212212222112211112122211211111111111111111111", "positions_angstrom": [[1.5, 6.109, 8.53], [7.639, 5.788, 10.236], [7.69, 2.128, 11.813], [9.453, 1.032, 5.203], [6.472, 7.614, 13.995], [4.208, 8.184, 6.208], [9.647, 2.476, 5.998], [7.811, 0.084, 15.189], [7.904, 8.167, 13.461], [3.538, 9.54, 10.32], [7.527, 4.355, 9.511], [3.072, 6.487, 8.397], [7.533, 4.379, 7.9], [7.682, 9.831, 13.66], [8.498, 3.562, 5.585], [2.8, 2.696, 7.522], [2.317, 3.664, 11.562], [10.449, 2.138, 11.44], [2.352, 8.131, 12.098], [9.347, 2.106, 7.561], [7.524, 4.675, 6.313], [8.794, 6.456, 11.185], [7.769, 8.031, 7.642], [9.868, 6.87, 10.049], [6.704, 9.218, 7.672], [0.373, 7.215, 8.869], [2.777, 7.766, 14.769], [3.265, 4.152, 5.438], [8.193, 6.123, 5.929], [9.105, 8.671, 5.402], [1.608, 2.231, 11.248], [7.363, 1.613, 14.95], [9.008, 0.797, 9.741], [6.377, 3.27, 11.782], [9.963, 10.041, 5.715], [0.976, 9.902, 5.195], [5.645, 8.907, 6.487], [2.952, 1.328, 8.387], [5.755, 0.224, 10.989], [10.3, 2.787, 16.171], [2.613, 8.872, 13.522], [2.626, 8.234, 10.488], [8.973, 2.11, 10.733], [2.794, 0.986, 16.563], [9.471, 5.588, 12.351], [2.338, 2.895, 5.966], [8.843, 3.483, 9.91], [3.435, 6.915, 9.941], [8.158, 7.808, 11.904], [3.351, 7.867, 7.561], [0.69, 3.065, 5.834], [9.98, 10.101, 7.337], [4.397, 5.188, 6.076], [4.924, 10.162, 9.768], [5.846, 9.069, 9.027], [2.659, 1.888, 15.212], [5.934, 4.643, 5.873], [2.359, 10.478, 5.81], [3.961, 5.355, 7.644], [3.424, 9.337, 5.388], [2.252, 0.192, 7.442], [2.692, 1.472, 5.216], [4.458, 0.77, 8.651], [8.807, 7.499, 6.535], [10.143, 7.243, 7.398], [4.354, 6.725, 5.461], [1.276, 8.419, 9.566], [6.24, 3.582, 10.174], [6.702, 4.566, 12.617], [9.003, 0.622, 8.118], [7.481, 0.161, 7.689], [6.66, 9.831, 16.068], [4.009, 4.914, 23.376], [5.159, 3.163, 23.801], [8.217, 8.271, 19.627], [3.027, 3.327, 13.424], [0.467, 6.743, 18.346], [0.37, 10.08, 18.604], [10.409, 3.173, 23.805], [1.693, 10.217, 20.095], [4.144, 6.737, 19.858], [4.198, 3.333, 19.854], [2.717, 3.171, 23.752], [8.148, 4.715, 15.268], [5.48, 4.914, 21.987], [9.249, 3.926, 18.432], [0.588, 6.523, 16.238], [5.478, 8.416, 21.984], [10.406, 10.172, 23.8], [5.818, 10.131, 18.149], [7.964, 10.17, 23.75], [8.006, 8.42, 21.793], [5.48, 1.417, 21.982], [10.008, 1.433, 18.671], [2.714, 10.168, 23.747], [9.358, 9.952, 19.95], [1.563, 3.116, 20.066], [2.758, 1.423, 21.792], [1.418, 4.908, 18.111], [2.756, 8.421, 21.788], [2.425, 1.922, 17.889], [5.156, 10.166, 23.797], [5.154, 6.664, 23.8], [6.782, 4.997, 17.984], [5.445, 6.553, 18.2], [1.344, 10.172, 22.274], [3.202, 1.713, 19.82], [8.007, 4.918, 21.795], [10.405, 6.669, 23.801], [4.225, 10.441, 19.496], [7.962, 6.673, 23.75], [6.876, 8.348, 18.196], [6.598, 3.167, 22.275], [8.176, 1.267, 19.702], [1.348, 3.173, 22.276], [5.134, 6.599, 16.125], [6.822, 6.642, 20.13], [8.009, 1.422, 21.794], [6.839, 10.185, 20.064], [7.966, 3.17, 23.752], [2.961, 4.963, 19.621], [4.007, 8.416, 23.373], [9.257, 8.419, 23.378], [7.909, 4.901, 19.613], [6.594, 6.666, 22.276], [9.26, 4.919, 23.379], [2.713, 6.671, 23.743], [4.012, 1.416, 23.376], [1.579, 6.634, 20.101], [0.518, 3.092, 18.037], [6.595, 10.168, 22.275], [0.229, 8.421, 21.988], [4.436, 8.443, 17.905], [7.243, 3.07, 20.184], [9.766, 8.502, 17.869], [3.858, 5.292, 17.835], [9.261, 1.422, 23.379], [3.181, 8.533, 19.605], [0.23, 1.425, 21.989], [2.758, 4.916, 21.79], [1.343, 6.67, 22.272], [9.313, 6.516, 19.481], [4.043, 9.698, 13.629], [0.228, 4.92, 21.986], [4.228, 4.553, 14.472], [8.046, 3.085, 16.602], [5.063, 2.556, 12.505], [2.899, 5.67, 15.828], [4.218, 0.256, 16.697], [1.569, 4.375, 14.339], [1.268, 9.689, 13.962], [6.256, 5.461, 14.466], [0.605, 1.268, 14.553], [10.012, 5.407, 14.387], [1.384, 0.065, 16.595], [2.126, 1.588, 9.824], [0.241, 8.613, 15.633], [7.11, 1.278, 17.997], [4.867, 8.615, 15.498], [1.723, 8.388, 18.216], [9.386, 10.459, 15.537], [5.77, 0.548, 12.97], [9.166, 7.666, 14.381], [2.01, 1.544, 12.71]]}, "structure_after_r2SCAN": {"cell_angstrom": [10.5, 10.5, 29.0], "elements": "O O O O O Si Si Si Si O Si Si O O O O O O O O Si Si O O Si Si O O O O Si O O Si Si O O Si O O Si Si Si Si O Si O O O O O O Si Si O O O Si O O O O O Si O O O O O Si O O Hf O Hf Hf Hf Hf O O O O O O O O O O O Hf O O O O O O O O O O O O O O Hf Hf Hf O O O O O Hf Hf Hf O O O O O Hf Hf Hf Hf Hf Hf O Hf O Hf Hf O O O O O Hf Hf O O Hf O O O O Dy O Dy O O O Dy Dy Sm O O Sm O Dy O O Dy O O", "tags": "01101001111001001110010101100011110000111111101110000111000000000011100122111121112121122122212112121221121221212121121212212222112211112122211211111111111111111111", "positions_angstrom": [[1.5, 6.109, 8.53], [7.634, 5.703, 10.181], [7.777, 2.005, 11.792], [9.453, 1.032, 5.203], [6.644, 7.412, 13.924], [4.208, 8.184, 6.208], [9.647, 2.476, 5.998], [8.055, -0.13, 15.07], [8.06, 7.977, 13.376], [3.568, 9.523, 10.342], [7.55, 4.261, 9.487], [3.072, 6.487, 8.397], [7.533, 4.379, 7.9], [7.892, 9.642, 13.545], [8.498, 3.562, 5.585], [2.8, 2.696, 7.522], [2.438, 3.562, 11.552], [10.514, 2.117, 11.469], [2.477, 7.941, 12.048], [9.347, 2.106, 7.561], [7.524, 4.675, 6.313], [8.831, 6.333, 11.085], [7.769, 8.031, 7.642], [9.875, 6.834, 9.98], [6.704, 9.218, 7.672], [0.391, 7.225, 8.845], [2.978, 7.558, 14.68], [3.265, 4.152, 5.438], [8.193, 6.123, 5.929], [9.105, 8.671, 5.402], [1.668, 2.17, 11.221], [7.561, 1.386, 14.856], [9.091, 0.749, 9.738], [6.466, 3.109, 11.712], [9.963, 10.041, 5.715], [0.976, 9.902, 5.195], [5.645, 8.907, 6.487], [2.952, 1.328, 8.387], [5.829, 0.208, 10.925], [10.576, 2.526, 16.001], [2.844, 8.672, 13.439], [2.683, 8.192, 10.455], [9.057, 2.055, 10.725], [3.126, 0.701, 16.378], [9.543, 5.409, 12.178], [2.338, 2.895, 5.966], [8.886, 3.422, 9.9], [3.496, 6.885, 9.913], [8.236, 7.68, 11.812], [3.351, 7.867, 7.561], [0.69, 3.065, 5.834], [9.98, 10.101, 7.337], [4.397, 5.188, 6.076], [4.935, 10.15, 9.746], [5.832, 9.038, 9.01], [2.983, 1.586, 15.024], [5.934, 4.643, 5.873], [2.359, 10.478, 5.81], [3.961, 5.355, 7.644], [3.424, 9.337, 5.388], [2.252, 0.192, 7.442], [2.692, 1.472, 5.216], [4.458, 0.77, 8.651], [8.807, 7.499, 6.535], [10.143, 7.243, 7.398], [4.354, 6.725, 5.461], [1.31, 8.4, 9.577], [6.295, 3.409, 10.11], [6.786, 4.442, 12.475], [9.003, 0.622, 8.118], [7.481, 0.161, 7.689], [6.937, 9.554, 15.93], [4.447, 4.552, 23.164], [5.597, 2.801, 23.589], [8.612, 7.946, 19.412], [3.27, 3.099, 13.345], [0.825, 6.388, 18.18], [0.758, 9.755, 18.44], [10.847, 2.81, 23.593], [2.108, 9.866, 19.89], [4.535, 6.383, 19.651], [4.617, 2.961, 19.689], [3.155, 2.808, 23.54], [8.353, 4.394, 15.095], [5.917, 4.552, 21.775], [9.678, 3.662, 18.265], [0.833, 6.179, 16.111], [5.916, 8.054, 21.772], [10.843, 9.809, 23.588], [6.216, 9.787, 17.978], [8.402, 9.808, 23.538], [8.444, 8.057, 21.581], [5.918, 1.055, 21.77], [10.412, 1.122, 18.495], [3.152, 9.805, 23.535], [9.764, 9.632, 19.787], [1.974, 2.792, 19.862], [3.196, 1.06, 21.58], [1.853, 4.585, 17.865], [3.194, 8.059, 21.576], [2.832, 1.673, 17.685], [5.594, 9.804, 23.585], [5.592, 6.302, 23.588], [7.189, 4.657, 17.771], [5.822, 6.209, 18.012], [1.782, 9.81, 22.062], [3.603, 1.366, 19.604], [8.445, 4.556, 21.583], [10.843, 6.306, 23.589], [4.626, 10.106, 19.327], [8.4, 6.31, 23.538], [7.272, 7.998, 17.976], [7.036, 2.804, 22.063], [8.585, 0.919, 19.498], [1.786, 2.81, 22.064], [5.361, 6.338, 15.996], [7.215, 6.304, 19.921], [8.447, 1.06, 21.582], [7.259, 9.815, 19.858], [8.404, 2.808, 23.54], [3.372, 4.586, 19.413], [4.445, 8.053, 23.161], [9.695, 8.057, 23.166], [8.303, 4.575, 19.421], [7.032, 6.304, 22.064], [9.698, 4.556, 23.167], [3.151, 6.309, 23.531], [4.45, 1.054, 23.164], [1.987, 6.267, 19.898], [0.895, 2.784, 17.814], [7.033, 9.805, 22.063], [0.666, 8.059, 21.776], [4.821, 8.125, 17.756], [7.667, 2.723, 19.969], [10.124, 8.176, 17.756], [4.316, 4.854, 17.669], [9.699, 1.059, 23.167], [3.564, 8.182, 19.396], [0.668, 1.063, 21.776], [3.196, 4.554, 21.578], [1.78, 6.308, 22.06], [9.698, 6.182, 19.331], [4.278, 9.469, 13.516], [0.666, 4.558, 21.774], [4.477, 4.308, 14.407], [8.332, 2.823, 16.482], [5.202, 2.374, 12.486], [3.164, 5.381, 15.762], [4.518, -0.076, 16.524], [1.848, 4.105, 14.328], [1.524, 9.524, 13.851], [6.48, 5.232, 14.378], [0.858, 1.038, 14.434], [10.244, 5.087, 14.201], [1.694, -0.173, 16.473], [2.107, 1.544, 9.788], [0.496, 8.318, 15.48], [7.504, 0.935, 17.819], [5.101, 8.359, 15.366], [2.094, 8.029, 18.008], [9.626, 10.254, 15.415], [5.964, 0.367, 12.919], [9.32, 7.423, 14.255], [2.127, 1.388, 12.598]]}, "notes_on_the_results": {"known_limit": "Where our DFT code holds a lanthanide's 4f shell in the core, it uses pslibrary's PAW files with an added f projector. That projector was set by agreement with VASP, so a repeat in VASP isn't wholly independent. "}, "run_times": ["melt and quench of 2 cells with the learned potential PET-MAD, 64 runs (164 atoms): 2,102 to 5,793 s each on 4 vCPUs (AMD EPYC, Intel Xeon).", "r²SCAN relaxation in our DFT code, 128 runs (164 atoms): 162 to 1,256 s each on 16 vCPUs (AMD EPYC, Intel Xeon).", "HSE06 single point in our DFT code, 4 runs (164 atoms): 432 to 1,277 s each on 16 vCPUs (AMD EPYC, Intel Xeon)."]}